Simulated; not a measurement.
{"formula": "La2AgGa3Al4", "space_group": "P-4m2", "property": "Bader charges", "method": {"name": "r²SCAN, with Bader's analysis of the density", "program": "our DFT code", "known_error": "In our tests on over 100 crystals, our DFT code's and VASP's mean charges of an element differed by 0.01 e in the median, and by about 0.3 e at most, in perchlorates, where our DFT code's match a calculation with all the electrons."}, "notes": ["Sites are numbered by element in the order of the structure's list, and are given only where an element's atoms differ by 0.05 e or more.", "A Bader charge is not an oxidation state: in a salt it's usually smaller, and in an alloy it also counts how the atoms share the space.", "Our own script averages the atoms' charges, and gives any maximum of the density on a bond between two like atoms of a non-metal or metalloid to those atoms.", "Electrons between the atoms, as in an electride, count as an atom's unless the density has a maximum there."], "structure": {"cell": {"a": 4.365, "c": 10.775}, "sites": [["La", "2g", 0, 0.5, 0.2501], ["Ag", "1a", 0, 0, 0], ["Ga", "1b", 0.5, 0.5, 0], ["Ga", "2g", 0, 0.5, 0.6355], ["Al", "1c", 0.5, 0.5, 0.5], ["Al", "1d", 0, 0, 0.5], ["Al", "2g", 0, 0.5, 0.8695]], "relaxed_in": "r²SCAN", "starting_structure": "a calculated one from the Alexandria database"}, "values": {"mean_charges_e": {"La": 1.4, "Ag": -1.45, "Ga": -1.77, "Al": 0.99}, "charges_of_unlike_sites_e": {"Ga1": -1.22, "Ga2": -2.05, "Al1": 0.93, "Al2": 0.95, "Al3": 1.04}, "mean_basin_volumes_Å3": {"La": 23.4, "Ag": 25.6, "Ga": 27.2, "Al": 12.8}}, "ground_state": {"method": "r²SCAN", "program": "our DFT code", "energy_above_hull_meV_per_atom": 13, "magnetic_order": "none"}, "run_times": {"this_property": ["Our DFT code, r²SCAN single point with Bader charges (10 atoms, 432 k-points): 40 s on 4 vCPUs (AMD EPYC)."]}}